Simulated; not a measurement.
{"formula": "Ba2MnP2", "space_group": "Ibam", "property": "electric field gradients and quadrupole couplings", "method": {"name": "r²SCAN+rVV10", "program": "dft", "known_error": "In our tests on 74 crystals, none a known magnet or with a U, 83 quadrupole couplings lay typically 10% from the measured ones, but small ones can be far off, and in four salts with nearly degenerate d orbitals Fe's Mössbauer splittings were mostly 1.6 to 3 times too large."}, "notes": ["The gradients are for atoms at rest. Vzz is the tensor's principal value of largest size. A coupling is the size of eQVzz/h, for the isotope's tabulated quadrupole moment Q (Stone, IAEA, INDC(NDS)-0833, 2021).", "The gradients are those of the magnetic state, whose order, uneven filling of the orbitals or slight distortion can give a site a gradient or an asymmetry that the structure's symmetry forbids. Where it makes a site's atoms differ, the largest is given. An NQR line leaves out the hyperfine field of that order, which would split it.", "The remaining notes are on the crystal's structure and ground state.", "Without a U, the gap in r²SCAN+rVV10 of a compound with moments on an open d shell can be several times too narrow.", "r²SCAN+rVV10 can choose the wrong magnetic order, or give one to a crystal that really has none."], "values": {"sites": {"Ba": {"Vzz_1e21_V_per_m2": -5.46, "asymmetry": 0.11, "isotope": "137Ba", "quadrupole_coupling_size_MHz": 31.1, "highest_NQR_line_MHz": 15.6}, "Mn": {"Vzz_1e21_V_per_m2": -1.16, "asymmetry": 0.32, "Vzz_axis": "along c", "isotope": "55Mn", "quadrupole_coupling_size_MHz": 9.29, "highest_NQR_line_MHz": 2.73}, "P": {"Vzz_1e21_V_per_m2": -0.38, "asymmetry": 0.45}}}, "structure": {"cell": {"a": 6.87, "b": 13.13, "c": 6.275}, "sites": [["Ba", "8j", 0.1806, 0.357, 0], ["Mn", "4a", 0, 0, 0.25], ["P", "8j", 0.1981, 0.1041, 0]], "relaxed_in": "r²SCAN+rVV10", "starting_structure": "a calculated one from the Alexandria database"}, "ground_state": {"method": "r²SCAN+rVV10", "program": "dft", "energy_above_hull_meV_per_atom": 2, "magnetic_order": "antiferromagnetic"}, "notes_on_the_results": {"notes": ["By Löwdin's projections, Mn's d orbitals hold 5.49 electrons, and dxy + dx²−y² − (dxz + dyz)/2 − dz² is 0.00, with z along the axis of Vzz. These counts move charge from anions to cations, so they compare only between sites with like neighbours, and to about 0.03 electron. A positive imbalance makes Vzz more positive, but uneven p orbitals, which aren't counted, often outweigh it."]}, "run_times": {"this_property": ["r²SCAN+rVV10 single point with electric field gradients (20 atoms, 100 k-points, spin-polarised): 23 s on 16 vCPUs (AMD EPYC).", "r²SCAN+rVV10 single point (20 atoms, 100 k-points, spin-polarised): 39 s on 16 vCPUs (AMD EPYC).", "Together these used 17 vCPU-minutes."]}}